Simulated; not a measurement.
{"formula": "Fr2AuSbCl6", "space_group": "Fm-3m", "property": "Mössbauer parameters", "of": {"nucleus": "121Sb"}, "method": {"name": "r²SCAN+rVV10", "program": "dft", "known_error": "In our tests its isomer shifts missed 16 measured ones by 0.5 mm/s on average, and its quadrupole couplings missed 83 measured ones of various elements, three of them Sb's, by 10% in the median."}, "notes": ["The parameters are for atoms at rest. Velocities are for the γ ray of 37.13 keV.", "The isomer shift is against InSb, from the density at the nucleus by a straight line that is fitted to the measured shifts of 16 sites. In our tests that line put InSb itself at +0.47 mm/s, and not at zero. How well it ranks similar crystals hasn't been tested.", "The values leave out spin–orbit coupling.", "The remaining notes are on the crystal's structure and ground state.", "Nearly all the compounds of Fr from which the hull is built are copies of like elements' compounds, so a missing competing phase is likelier than usual."], "caution": "The crystal's structure or ground state is in some doubt; see the notes after the results.", "values": {"sites": {"Sb": {"isomer_shift_mm_per_s": -9.56, "quadrupole_coupling_mm_per_s": 0}}}, "structure": {"cell": {"a": 10.647}, "sites": [["Fr", "8c", 0.25, 0.25, 0.25], ["Au", "4a", 0, 0, 0], ["Sb", "4b", 0.5, 0.5, 0.5], ["Cl", "24e", 0.251, 0, 0]], "relaxed_in": "r²SCAN+rVV10", "starting_structure": "a guess, made by putting other elements into a known structure and scaling its cell"}, "ground_state": {"method": "r²SCAN+rVV10", "program": "dft", "energy_above_hull_meV_per_atom": 86, "magnetic_order": "none"}, "notes_on_the_results": {"notes": ["By Löwdin's projections, Sb's valence shell holds 1.93 s and 2.03 p electrons. These counts move charge from anions to cations, so they compare only between sites with like neighbours, and to about 0.03 electron. In a few test crystals an s electron was worth about −19 mm/s of shift, and a p electron +1.", "The remaining notes are on the crystal's structure and ground state.", "In r²SCAN+rVV10, a gap as narrow as this crystal's is often half the real one, or less."]}, "run_times": {"this_property": ["r²SCAN+rVV10 single point with electric field gradients (10 atoms, 5×5×5 k-mesh): 33 s on 4 vCPUs (Intel Xeon).", "r²SCAN+rVV10 single point (10 atoms, 5×5×5 k-mesh): 33 s on 4 vCPUs (Intel Xeon).", "Together these used 4.4 vCPU-minutes."]}}